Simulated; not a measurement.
{"formula": "BaNpO4(OH)·H2O", "space_group": "P-1", "property": "spin–orbit splittings at the band edges", "method": {"name": "r²SCAN with spin–orbit coupling", "program": "dft", "known_error": "In our tests on 11 semiconductors with no atom heavier than tellurium, r²SCAN's split-off energies were typically 5% under the measured ones (in Carrier and Wei, arXiv:cond-mat/0403409), while its gaps are usually too narrow, and its spin splittings have had only one test against measurement (Sakano et al., arXiv:1205.3005)."}, "notes": ["The bands, and so the gap, were made self-consistent with spin–orbit coupling, with no atom moved.", "The crystal has an inversion, which with time reversal keeps every level twofold, so no band's spins are split.", "Coordinates of k are in the reciprocal axes of the conventional cell.", "The remaining notes are on the crystal's structure and ground state.", "Where empty 5f levels set the gap, that in r²SCAN can be far narrower than a hybrid functional's, and we haven't tested it against measurement.", "With spin–orbit coupling a gap in r²SCAN is usually too narrow, so it needn't be nearer the real one than the gap without."], "structure": {"cell": {"a": 6.79, "b": 7.009, "c": 7.406, "alpha": 89.58, "beta": 65.52, "gamma": 66.42}, "sites": [["Ba", "2i", 0.2089, 0.4601, 0.167], ["Np", "1a", 0, 0, 0], ["Np", "1h", 0.5, 0.5, 0.5], ["O", "2i", 0.0754, 0.2341, 0.9799], ["O", "2i", 0.2108, 0.4918, 0.54], ["O", "2i", 0.2475, 0.8418, 0.0712], ["O", "2i", 0.2938, 0.8658, 0.6585], ["O", "2i", 0.3207, 0.0808, 0.3245], ["O", "2i", 0.4648, 0.4384, 0.7554], ["H", "2i", 0.2667, 0.9543, 0.5612], ["H", "2i", 0.3443, 0.964, 0.2354], ["H", "2i", 0.4774, 0.061, 0.3121]], "relaxed_in": "r²SCAN", "starting_structure": "a calculated one from the Materials Project"}, "values": {"r²SCAN_gap_without_the_coupling_eV": 1.69, "r²SCAN_gap_with_the_coupling_eV": 1.36, "valence_top_at": "zone-boundary point k = (0, 0.5, −0.5)", "conduction_bottom_at": "zone-boundary point k = (0, 0.5, −0.5)", "valence_spin_splitting_meV": 0, "valence_spin_splitting_coefficient_α_eV_Å": 0, "conduction_spin_splitting_meV": 0, "conduction_spin_splitting_coefficient_α_eV_Å": 0}, "ground_state": {"method": "r²SCAN", "program": "dft", "energy_above_hull_meV_per_atom": 30, "magnetic_order": "none"}, "notes_on_the_results": {"notes": ["Without the coupling, neither edge is a threefold level that lies clear of the other bands, so no split-off energy is given."]}, "run_times": {"this_property": ["r²SCAN+SOC single point with band energies (22 atoms, 36 k-points, with a search for the band edges over many further k-points): 12 min on 16 vCPUs (AMD EPYC)."]}}